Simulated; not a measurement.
{"formula": "AgInSeS", "space_group": "Cc", "property": "doping limits", "method": {"name": "r²SCAN+rVV10 supercells of the charged native defects, at one k-point, corrected for their size, and set against HSE06's band edges", "program": "VASP 6.6.1, with our DFT code for the band edges and the permittivity, and pydefect 0.10.1 for the correction", "known_error": "Where two crystals' limits differed by 0.75 eV or more, the one with the lower value had reached the higher measured carrier density in 26 of 26 p-type pairs, mostly against three oxides, and 36 of 47 n-type ones, and in wide gaps the limits can be too hopeful by 0.7 eV or more."}, "notes": ["The limits are from vacancies of Ag, In, Se and S; interstitial Ag, In, Se and S; the antisites S on Ag, S on In, Se on Ag, Se on In, Ag on S, Ag on Se, In on S, In on Se, In on Ag and Ag on In. Net charges are in brackets, with any spin. With its electrons paired, each is taken at its usual charges, or, if it has none, at growing charges of both signs, up to one that is too great for it, and beyond 4 only as far as its ions' full charges lead. Unpaired electrons are tried where one of those states has a level for them. A listed state needn't be the defect's stable one anywhere in the gap, and at a high charge may include carriers that the host traps beside it. The supercell has 48 atoms, and its images lie 11.1 Å apart. There, at one mean-value k-point, away from Γ, VASP relaxed 89 defect structures with PBEsol, and then, with r²SCAN+rVV10, each defect's best at each charge that it held. A relaxation stops, often at its first step in the second functional, once it is predicted to gain under 4 meV more in the first or 8 meV in the second, and that gain is counted. One that runs out of steps may have up to 50 meV left. The size correction (after Kumagai and Oba) uses a static permittivity of 10.2 to 11.0 by axis.", "A limit is the Fermi level at which the first of these native defects costs nothing, and says nothing of whether a dopant dissolves or is shallow.", "The remaining notes are on the crystal's structure and ground state.", "r²SCAN+rVV10 puts Cu's and Ag's filled d levels too high, so such a compound's gap is typically 0.6 to 1.1 eV too narrow, and can close."], "structure": {"cell": {"a": 8.453, "b": 8.481, "c": 7.111, "beta": 126.01}, "sites": [["Ag", "4a", 0, 0.1519, 0], ["In", "4a", 0.0113, 0.3753, 0.504], ["Se", "4a", 0.1328, 0.1187, 0.746], ["S", "4a", 0.1329, 0.3884, 0.2602]], "relaxed_in": "r²SCAN+rVV10", "starting_structure": "a calculated one from the Open Quantum Materials Database"}, "values": {"host_band_gap_eV": 1.22, "p_type_limit_above_valence_band_eV": 0.12, "n_type_limit_below_conduction_band_eV": -0.11, "growth_for_these_limits": "the best for each doping"}, "ground_state": {"method": "r²SCAN+rVV10", "program": "our DFT code", "energy_above_hull_meV_per_atom": 5, "magnetic_order": "none"}, "notes_on_the_results": {"notes": ["Aligned by the mean electrostatic potential, HSE06's valence-band top lies 0.39 eV below r²SCAN+rVV10's, and its conduction-band bottom 0.23 eV above r²SCAN+rVV10's, whose gap is 0.60 eV with the supercell's settings. The chemical potentials are bounded by the crystal's competing phases, calculated in our DFT code with r²SCAN+rVV10 at 0 K. Any lower form of its own formula is ignored. These energies put the crystal 5 meV per atom above its competing phases of other formulas, which is within the functional's error, so it is taken as level with them, which narrows the chemical potentials' range or fixes them.", "p-type limit: 0.12 eV, counted from the valence-band top into the gap. With the Fermi level there, In on Ag (2+) costs nothing. By HSE06's edges that is too near the edge to tell whether p-type doping is hindered. This is with chemical potentials, counted from the elements at 0 K, of −0.16 eV for Ag, −1.73 eV for In, −0.05 eV for Se and −0.18 eV for S, in equilibrium with solid Ag₂Se from the Materials Project, solid AgIn₅S₈ from the Materials Project, solid AgInSe₂ from the Materials Project and solid AgSe₂ (structure by analogy). The limit depends on how stable solid AgSe₂ really is, for which only a predicted structure was used.", "In that growth, with the Fermi level at the valence-band top, the formation energies, in the order in which the donors would pin it, are −0.24 eV for In on Ag (2+), 0.31 eV for interstitial Ag (+), 1.69 eV for interstitial In (3+), 1.43 eV for the S vacancy (2+), 1.59 eV for the Se vacancy (2+), 1.82 eV for interstitial In (2+, spin 1/2), 2.74 eV for In on S (3+), 3.00 eV for In on Se (3+), 1.15 eV for Se on Ag (+), 1.22 eV for In on Ag (+, spin 1/2), 1.43 eV for Se on In (+), 1.49 eV for S on Ag (+), 3.05 eV for In on Se (2+, spin 1/2), 3.08 eV for In on S (2+, spin 1/2), 1.77 eV for Ag on S (+), 1.79 eV for Ag on Se (+), 2.14 eV for interstitial In (+), 2.23 eV for S on In (+), 2.90 eV for the S vacancy (+, spin 1/2), 3.00 eV for the Se vacancy (+, spin 1/2), 3.22 eV for In on Se (+) and 3.24 eV for In on S (+). In on Ag (2+) has 2 S at 2.51 Å and 2 Se at 2.62 Å, where Ag had 2 S at 2.50 to 2.54 Å and 2 Se at 2.64 to 2.70 Å.", "n-type limit: −0.11 eV, counted from the conduction-band bottom into the gap, and so inside the band. Only with the Fermi level there would the Ag vacancy (−) cost nothing. By HSE06's edges that is too near the edge to tell whether n-type doping is hindered. This is with chemical potentials, counted from the elements at 0 K, of 0.00 eV for Ag, −1.25 eV for In, −0.37 eV for Se and −0.50 eV for S, in equilibrium with elemental Ag, solid Ag₂Se from the Materials Project, solid AgIn₅S₈ from the Materials Project and solid AgInSe₂ from the Materials Project.", "In that growth, with the Fermi level at the conduction-band bottom, the formation energies, in the order in which the acceptors would pin it, are 0.11 eV for the Ag vacancy (−), 0.80 eV for Ag on In (2−), 1.99 eV for the In vacancy (3−), 0.94 eV for Ag on In (−, spin 1/2), 1.94 eV for the In vacancy (2−, spin 1/2), 2.08 eV for the S vacancy (2−), 2.32 eV for the Se vacancy (2−), 2.75 eV for interstitial S (2−), 2.94 eV for interstitial Se (2−), 1.59 eV for the S vacancy (−, spin 1/2), 2.03 eV for the Se vacancy (−, spin 1/2), 2.29 eV for interstitial S (−, spin 1/2), 2.40 eV for Ag on Se (−), 2.41 eV for Ag on S (−), 2.65 eV for interstitial Se (−, spin 1/2), 3.54 eV for In on Se (−) and 3.58 eV for In on S (−). Where a defect costs more at a greater charge, by these energies it never takes that charge with the Fermi level in the gap. Around the Ag vacancy (−), its 2 nearest S (at first 2.50 to 2.54 Å away) move about 0.15 Å inwards, and its 2 nearest Se (at first 2.64 to 2.70 Å away) move about 0.2 Å inwards.", "S on Ag (3+), S on Ag (2+), S on In (3+), S on In (2+), Se on Ag (3+), Se on Ag (2+), Se on In (3+), Se on In (2+), Ag on S (3+), Ag on S (2+), Ag on Se (3+), Ag on Se (2+), In on S (5+), In on S (4+), In on Se (5+) and In on Se (4+) are left out, since each doesn't hold that charge here, and takes electrons from the valence band or from distant atoms. Ag on S (3−), Ag on S (2−), Ag on Se (3−), Ag on Se (2−), In on S (3−), In on S (2−), In on Se (3−) and In on Se (2−) are left out, since each doesn't hold that charge here, and gives electrons to the conduction band or to distant atoms. Whether a defect holds a charge was tested only in PBEsol or r²SCAN, so a state that is left out might be held with the Fermi level between r²SCAN's band edge and HSE06's. Both limits lie beyond r²SCAN's own band edges, so such a state could pin the Fermi level sooner. A hole or an electron in a wide orbital that is made of a band's own states is taken to move with that band's edge from r²SCAN to HSE06. The formation energies above include that change, which is 0.23 eV for the S vacancy (+, spin 1/2), 0.23 eV for the Se vacancy (+, spin 1/2) and 0.23 eV for In on Ag (+, spin 1/2)."]}, "run_times": {"this_property": ["Our DFT code, r²SCAN single point, 2 runs (8 atoms): 11 s (48 k-points) and 23 s (200 k-points) on 4 vCPUs (AMD EPYC).", "Our DFT code, r²SCAN single point with band energies (8 atoms, 120 k-points, bands at 172 k-points): 20 s on 16 vCPUs (AMD EPYC).", "Our DFT code, r²SCAN single point with band energies, 2 runs (8 atoms): 12 s (100 k-points, bands at 4 k-points) and 19 s (120 k-points, bands at 5 k-points) on 4 vCPUs (AMD EPYC).", "Our DFT code, HSE06 single point with band energies (8 atoms, 75 k-points, bands at 1 k-point): 78 s on 16 vCPUs (AMD EPYC).", "Our DFT code, r²SCAN DFPT Γ-point phonons, permittivity and Born charges with their ground state (8 atoms, 200 k-points, further k-points of its own for the field's response): 2.6 min on 16 vCPUs (AMD EPYC).", "pydefect, finite-size charge corrections, 128 runs: 2 to 4 s each on 4 vCPUs, summing to 5.3 min.", "Its runs, timed or not, include those on the perfect crystal, and any on an element, but not those behind its hull of competing phases."]}}